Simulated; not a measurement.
{"formula": "AgMnP2O7", "space_group": "P2_1/c", "property": "relaxed structure and formation energy", "method": {"name": "r²SCAN+U (U = 1.7 eV on Mn)", "program": "dft", "known_error": "On oxides and halides with a U in our tests, it missed measured formation enthalpies by 0.03 eV per atom and volumes by 1% on average. Its competing phases and elements may have used any of our builds. Put on one zero, their energies agreed within 0.13 meV per atom in nine of ten, but about one magnetic run in fifty ended in another state."}, "notes": ["A learned potential took the relaxation's first steps, and DFT finished it. No distortion of lower symmetry was looked for, except any that an order of spins or orbitals brings, so the crystal may be unstable against one.", "The hull is built from a list of measured and predicted phases of these elements, in the same method. Most of those were relaxed by a learned potential and then loosely by DFT, which in a few left the potential's cell as it was.", "The energies of the metals with a U, and of O₂, F₂ and Cl₂, each have a shift that is fitted to measured formation enthalpies.", "A label such as P1 counts that element's sites, in the structure's order.", "The formation energy is relative to fcc Ag, Mn's fitted energy, black P (measured enthalpies usually start from red P or else from white P, which lies higher) and O₂'s fitted energy.", "Our list of phases has no other structure of this formula, so none was compared.", "In our tests on oxides, the gap in r²SCAN with a U missed measured ones by 0.5 eV on average, and was about as often too wide as too narrow.", "r²SCAN+U can choose the wrong magnetic order, or give one to a crystal that really has none."], "caution": "Some of these results are doubtful; see the notes after them.", "structure": {"cell": {"a": 7.321, "b": 8.099, "c": 9.642, "beta": 113.3}, "sites": [["Ag", "4e", 0.2103, 0.025, 0.1903], ["Mn", "4e", 0.2374, 0.0069, 0.7485], ["P", "4e", 0.1719, 0.7055, 0.9605], ["P", "4e", 0.4226, 0.2392, 0.0379], ["O", "4e", 0.0419, 0.5775, 0.8505], ["O", "4e", 0.1276, 0.6163, 0.4108], ["O", "4e", 0.1844, 0.6865, 0.122], ["O", "4e", 0.2942, 0.199, 0.8731], ["O", "4e", 0.3183, 0.143, 0.6002], ["O", "4e", 0.3867, 0.6629, 0.9609], ["O", "4e", 0.4947, 0.0823, 0.1345]], "relaxed_in": "r²SCAN+U (U = 1.7 eV on Mn)", "before_relaxation": {"source": "a guess, made by putting other elements into another crystal's structure, and relaxing or resizing it with learned potentials", "space_group": "P2_1/c", "cell": {"a": 7.402, "b": 8.18, "c": 9.69, "beta": 112.35}, "sites": [["Ag", "4e", 0.2043, 0.0298, 0.1877], ["Mn", "4e", 0.2425, 0.0099, 0.7459], ["P", "4e", 0.1709, 0.7027, 0.956], ["P", "4e", 0.4294, 0.2381, 0.0399], ["O", "4e", 0.0359, 0.583, 0.8441], ["O", "4e", 0.1315, 0.6194, 0.4116], ["O", "4e", 0.1859, 0.676, 0.1161], ["O", "4e", 0.3136, 0.1928, 0.8776], ["O", "4e", 0.3168, 0.1461, 0.5952], ["O", "4e", 0.3821, 0.6613, 0.9539], ["O", "4e", 0.4995, 0.0867, 0.1403]]}}, "values": {"formation_energy_eV_per_atom": -2.113, "energy_above_hull_meV_per_atom": 0, "band_gap_eV": 1.25, "gap_is_direct": false, "least_direct_gap_eV": 1.26, "density_g_per_cm3": 4.26, "volume_Å3_per_atom": 11.93, "magnetic_order": "ferromagnetic", "kind_of_order_is_decided_in_this_method": false, "net_moment_μB_per_formula_unit": 4.0, "dimensions_of_bonding": 3, "is_polar": false, "nearest_neighbours_Å": {"P–O": 1.49, "Mn–O": 1.91, "Ag–O": 2.39}, "neighbours": {"Ag": "7 O at 2.39 to 2.85 Å [1 more O at 3.03 Å]", "Mn": "6 O at 1.91 to 2.25 Å [MnO₆ octahedron, uneven bonds, angles 83 to 96°]", "P1 and P2": "4 O at 1.49 to 1.61 Å", "O1 and O4": "1 P at 1.52 to 1.53 Å, 1 Mn at 1.91 to 1.97 Å (P–O–Mn 136 to 141°) and 1 Ag at 2.47 to 2.76 Å", "O2": "1 P at 1.51 Å, 1 Mn at 2.25 Å and 2 Ag at 2.39 and 2.77 Å", "O3": "1 P at 1.53 Å, 1 Mn at 1.93 Å (P–O–Mn 130°) and 1 Ag at 2.81 Å", "O5": "1 P at 1.49 Å and 1 Mn at 2.07 Å (P–O–Mn 162°)", "O6": "2 P at 1.60 and 1.61 Å (138° apart) and 1 Ag at 2.85 Å", "O7": "1 P at 1.54 Å, 1 Mn at 1.97 Å (P–O–Mn 132°) and 1 Ag at 2.39 Å"}, "shortest_distances_of_other_pairs_Å": {"Ag–P": 3.06, "Ag–Mn": 3.56, "Ag–Ag": 3.76}, "lowest_mixture_of_other_formulas": [{"formula": "MnPO4", "space_group": "P2_1/c", "share_of_atoms": 0.545, "formation_energy_eV_per_atom": -2.34, "structure_is_by_analogy": true}, {"formula": "AgPO3", "space_group": "P2_1/c", "share_of_atoms": 0.455, "formation_energy_eV_per_atom": -1.797, "structure_is_from": "the Materials Project"}], "energy_above_that_mixture_meV_per_atom": -20}, "notes_on_the_results": {"notes": ["Through its 7 O, Ag shares edges with 1 Ag, 1 Mn and 2 P, and corners with 4 Mn and 4 P. Through its 6 O, Mn shares an edge with 1 Ag, and corners with 4 Ag and 6 P. Through its 4 O, P1 shares edges with 2 Ag, and corners with 1 Ag, 3 Mn and 1 P (P–O–P 138°). Through its 4 O, P2 shares corners with 3 Ag, 3 Mn and 1 P (P–O–P 138°).", "The relaxed crystal is itself among the listed phases, one built by analogy with a form of AgVP₂O₇.", "The magnetic order is undecided, since the lowest states are too close to rank with confidence.", "The gap depends on the order: in r²SCAN+U and on the same k-points, another state, with opposed spins and no net moment, has a gap that is 0.15 eV wider.", "Occupations of the d shells' natural orbitals, out of 1 for each spin, with U = 1.7 eV on Mn: Mn, majority 1.00, 0.99 × 2, 0.98, 0.43 and minority 0.22, 0.13, 0.08, 0.06, 0.05.", "The electrons with a U may settle in several states, and this is the lowest that a search found in this cell.", "The band gap is indirect, from a point near k = (0.08, 0, 0.28) to Γ. At their nearest, the two edges' k-points lie 0.24 Å⁻¹ apart. Both edges of the gap belong to the majority spin. The least direct gap within one spin lies at Γ. Here k is in the reciprocal axes of the conventional cell."]}, "run_times": {"relaxation_and_ground_state": ["The learned potential PET-OMat, first guess at the structure, which DFT may not use (44 atoms): 15 s on 4 vCPUs (Intel Xeon).", "r²SCAN+U single point, 23 runs (spin-polarised): from 8 s (44 atoms, 12 k-points, light settings) to 73 s (44 atoms, 72 k-points) on 16 vCPUs, summing to 12 min.", "r²SCAN+U search for the lowest filling of the orbitals, 2 runs (44 atoms, 6 k-points, spin-polarised, light settings): 44 to 50 s each on 4 vCPUs (AMD EPYC).", "r²SCAN+U relaxation (44 atoms, 24 k-points, spin-polarised, 9 steps): 52 s on 16 vCPUs (AMD EPYC).", "r²SCAN+U single point with band energies, 3 runs (44 atoms, 72 k-points, spin-polarised): from 38 s (bands at 14 k-points) to 96 s (bands at 89 k-points) on 16 vCPUs (AMD EPYC), summing to 3.1 min.", "Together these used 4.5 vCPU-hours."]}}